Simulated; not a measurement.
{"formula": "Mg2Ni21B6", "space_group": "Fm-3m", "property": "Bader charges", "method": {"name": "r²SCAN, with Bader's analysis of the density", "program": "our DFT code", "known_error": "In our tests on over 100 crystals, our DFT code's and VASP's mean charges of an element differed by 0.01 e in the median, and by about 0.3 e at most, in perchlorates, where our DFT code's match a calculation with all the electrons."}, "notes": ["Sites are numbered by element in the order of the structure's list, and are given only where an element's atoms differ by 0.05 e or more.", "A Bader charge is not an oxidation state: in a salt it's usually smaller, and in an alloy it also counts how the atoms share the space.", "Our own script averages the atoms' charges, and gives any maximum of the density on a bond between two like atoms of a non-metal or metalloid to those atoms.", "Electrons between the atoms, as in an electride, count as an atom's unless the density has a maximum there.", "The remaining notes are on the crystal's structure and ground state.", "r²SCAN can give a metal moments that are too large, or that the real one lacks, and can choose the wrong order."], "caution": "The crystal's structure or ground state is in some doubt; see the notes after the results.", "values": {"mean_charges_e": {"Mg": 1.61, "Ni": -0.07, "B": -0.29}, "charges_of_unlike_sites_e": {"Ni1": 0.17, "Ni2": -0.09, "Ni3": -0.07}, "mean_basin_volumes_Å3": {"Mg": 5.1, "Ni": 11.0, "B": 7.1}}, "structure": {"cell": {"a": 10.421}, "sites": [["Mg", "8c", 0.25, 0.25, 0.25], ["Ni", "4a", 0, 0, 0], ["Ni", "32f", 0.385, 0.385, 0.385], ["Ni", "48h", 0, 0.1688, 0.1688], ["B", "24e", 0.273, 0, 0]], "relaxed_in": "r²SCAN", "starting_structure": "a calculated one from the Alexandria database"}, "ground_state": {"method": "r²SCAN", "program": "our DFT code", "energy_above_hull_meV_per_atom": 0, "magnetic_order": "antiferromagnetic", "kind_of_order_is_decided_in_this_method": false}, "notes_on_the_results": {"notes": ["The remaining notes are on the crystal's structure and ground state.", "The magnetic order is undecided, since the lowest states are too close to rank with confidence."]}, "run_times": {"this_property": ["Our DFT code, r²SCAN single point with Bader charges (58 atoms, 256 k-points, spin-polarised): 11 min on 16 vCPUs (Intel Xeon)."]}}